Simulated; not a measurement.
{"formula": "Pb2(C2O4)Cl2", "space_group": "C2/m", "property": "Seebeck coefficient against doping and temperature", "of": {"carriers": "electrons"}, "method": {"name": "Boltzmann equation at a constant relaxation time, on r²SCAN's bands with spin–orbit coupling", "program": "The DFT code and BoltzTraP2 26.3.1", "known_error": "In our only tests with gaps over 1 eV in r²SCAN, on three oxides and TiCoSb, whose gaps reach 2.2 eV, it fell short of all 14 measured coefficients, typically by a third. Our checks add no k-points between the lines that a note describes, so a value can occasionally be off by several times what they show, above all where many bands cross near an edge, as in a supercell."}, "notes": ["Each mass is that of one parabolic band with as many electrons and the same conductivity or Seebeck coefficient.", "The values without an axis are for grains of all orientations side by side. In so low a symmetry the axes are the conductivity's principal ones, which are found anew at each doping and temperature.", "While one sign of carrier conducts, the coefficient depends on how the relaxation time changes with energy, and not on its length. The second set of values has scattering in proportion to the density of states, which in doped crystals missed measurements by more, nearly always falling short, and sometimes had the wrong sign.", "The highest power factor is sought among the dopings of 10¹⁷ to 10²¹ per cm³ that give the coefficient the carriers' own sign, and leave the Fermi level within 0.5 eV of the gap.", "Doping only moves the Fermi level in the static crystal's bands, which is crude at 10²¹ per cm³. Phonon drag and polarons are left out, and whether the crystal can be so doped or so heated isn't calculated.", "The remaining notes are on the crystal's structure and ground state.", "The gap in r²SCAN is typically 20 to 30% too narrow, by our tests."], "structure": {"cell": {"a": 5.933, "b": 5.902, "c": 9.474, "beta": 95.64}, "sites": [["Pb", "4i", 0.2332, 0, 0.2758], ["C", "4g", 0, 0.3686, 0], ["O", "8j", 0.057, 0.2708, 0.8914], ["Cl", "4i", 0.2718, 0, 0.6164]], "relaxed_in": "r²SCAN", "starting_structure": "a calculated one from the Materials Project"}, "values": {"net_doping_per_cm3": [1e+18, 1e+19, 1e+20, 1e+21], "seebeck_coefficient_microvolt_per_K": {"300 K": [-689, -490, -295, -118], "600 K": [-758, -560, -362, -166], "900 K": [-785, -587, -388, -188]}, "seebeck_coefficient_with_scattering_by_density_of_states_microvolt_per_K": {"300 K": [-638, -440, -246, -85], "600 K": [-727, -529, -332, -146], "900 K": [-774, -575, -378, -186]}, "seebeck_coefficient_by_axis_microvolt_per_K": {"best conducting": {"300 K": [-694, -495, -299, -114], "600 K": [-754, -555, -357, -159], "900 K": [-779, -580, -382, -181]}, "second": {"300 K": [-678, -480, -285, -118], "600 K": [-762, -564, -366, -175], "900 K": [-794, -595, -397, -199]}, "third": {"300 K": [-696, -498, -307, -153], "600 K": [-774, -576, -377, -178], "900 K": [-792, -594, -395, -192]}}, "conductivity_over_relaxation_time_1e18_per_ohm_m_s": {"300 K": [0.01, 0.1, 1.0, 9.0], "600 K": [0.0083, 0.082, 0.82, 7.5], "900 K": [0.0068, 0.068, 0.68, 6.2]}, "conductivity_over_relaxation_time_by_axis_1e18_per_ohm_m_s": {"best conducting": {"300 K": [0.018, 0.18, 1.8, 16], "600 K": [0.014, 0.14, 1.4, 13], "900 K": [0.011, 0.11, 1.1, 10]}, "second": {"300 K": [0.01, 0.1, 1.0, 8.3], "600 K": [0.0081, 0.081, 0.8, 7.4], "900 K": [0.0069, 0.069, 0.68, 6.4]}, "third": {"300 K": [0.0026, 0.026, 0.25, 2.5], "600 K": [0.0024, 0.024, 0.24, 2.3], "900 K": [0.0021, 0.021, 0.21, 2.0]}}, "fermi_level_above_the_conduction_band_bottom_eV": {"300 K": [-0.14, -0.08, -0.02, 0.06], "600 K": [-0.35, -0.23, -0.1, 0.03], "900 K": [-0.56, -0.39, -0.21, -0.01]}, "conductivity_mass_in_electron_masses": {"300 K": [2.8, 2.8, 2.8, 3.1], "600 K": [3.4, 3.4, 3.4, 3.8], "900 K": [4.1, 4.1, 4.2, 4.5]}, "seebeck_mass_in_electron_masses": {"300 K": [4.5, 4.5, 4.5, 4.4], "600 K": [3.9, 3.9, 3.9, 3.5], "900 K": [3.2, 3.2, 3.2, 2.9]}, "highest_power_factor_over_relaxation_time_1e10_W_per_m_K2_s": {"300 K": 13, "600 K": 21, "900 K": 22}, "doping_at_that_power_factor_per_cm3": {"300 K": 6e+20, "600 K": 8e+20, "900 K": 1e+21}, "seebeck_coefficient_at_that_power_factor_microvolt_per_K": {"300 K": -153, "600 K": -185, "900 K": -192}, "gap_of_these_bands_eV": 3.18}, "ground_state": {"method": "r²SCAN", "program": "dft", "energy_above_hull_meV_per_atom": 49, "magnetic_order": "none"}, "notes_on_the_results": {"notes": ["The bands have a gap of 3.18 eV, against a gap of 3.27 eV without spin–orbit coupling.", "Within 0.3 eV of their bottom, the conduction bands have minima at a point near k = (0.26, 0, −0.27) (2 valleys) and at a point near k = (0.4, 0.43, 0.4) (4 valleys, 0.07 eV higher). Here k is in the reciprocal axes of the conventional cell. Valleys with a barrier of under 15 meV between them count as one. Where two bands cross, the interpolation can make the crossing look like a valley.", "The sums count the calculated bands' states within 1.2 eV of the band edges, with BoltzTraP2's limit on the Fermi function's argument (fd._FD_XMAX) set to 60. For the second set, our script finds the mean squared velocity at each energy in bins of 0.005 meV, on up to eight randomly shifted k-meshes.", "BoltzTraP2 interpolated the bands from 1,815 k-points that symmetry leaves distinct, and misses further points near the edges by about 1 meV. The crystal's lattice planes lie up to 9.4 Å apart, so each k-point near a band edge was put on a line of 16 across the zone, at right angles to those planes. As a check, the sums were repeated with lines of half as many, and with a Fourier series that is smoother from one line to the next, each time with other random shifts. That changes the given tables of Seebeck coefficients and conductivities by 1% or less, with a coefficient's size taken as at least 86 μV/K and at most 500."]}, "run_times": {"this_property": ["r²SCAN+SOC single point with band energies, 2 runs (10 atoms, 64 k-points): 14 s (bands at 78 k-points) and 27 s (bands at 304 k-points) on 16 vCPUs (AMD EPYC).", "r²SCAN+SOC single point with band energies, 6 runs (10 atoms, 64 k-points): from 23 s (bands at 247 k-points) to 90 s (bands at 246 k-points) on 16 vCPUs (Intel Xeon), summing to 4.8 min.", "BoltzTraP2, band interpolation and Boltzmann transport, 3 runs (10 atoms, 10 bands): from 23 s (915 irreducible k-points) to 49 s (1,815 irreducible k-points) on 4 vCPUs (AMD EPYC), summing to 1.8 min.", "BoltzTraP2, band interpolation and search for valleys (10 atoms, 10 bands, 342 irreducible k-points): 2 s on 4 vCPUs (Intel Xeon).", "Together these used 96 vCPU-minutes."]}}